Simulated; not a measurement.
{"formula": "Zr2ON2", "space_group": "C2/m", "property": "effective masses", "method": {"name": "r²SCAN without spin–orbit coupling or phonons, as the bare bands' conductivity masses, averaged over each edge's carriers at 300 K", "program": "The DFT code and BoltzTraP2 26.3.1", "known_error": "In our tests against HSE06 with spin–orbit coupling, r²SCAN's mean masses were 8% off for the electrons of 12 semiconductors and 13% off for the holes of nine, which were mostly too light."}, "notes": ["A carrier's mass is the harmonic mean over directions.", "The distance to the next band is the least at one k-point, among the states within 0.1 eV of the edge.", "Coordinates of k are in the reciprocal axes of the conventional cell.", "The remaining notes are on the crystal's structure and ground state.", "The gap in r²SCAN is typically 20 to 30% too narrow, by our tests."], "values": {"electron_mass_mₑ": 0.57, "electron_masses_by_direction_mₑ": {"along b": 0.32, "at 11° from [10−1]": 0.65, "at 15° from [101]": 1.7}, "electron_density_of_states_mass_mₑ": 1.1, "effective_density_of_conduction_states_at_300_K_per_cm3": 2.8e+19, "conduction_bottom_at": "near k = (1, 0.22, 0)", "distance_to_the_next_conduction_band_eV": 1.16, "hole_mass_mₑ": 1.4, "hole_masses_by_direction_mₑ": {"along b": 0.73, "at 15° from [10−1]": 1.7, "at 11° from [101]": 6.2}, "hole_density_of_states_mass_mₑ": 4.2, "effective_density_of_valence_states_at_300_K_per_cm3": 2.2e+20, "valence_top_at": "near k = (0.24, 0.19, 0.09)", "distance_to_the_next_valence_band_eV": 0.03}, "structure": {"cell": {"a": 10.667, "b": 4.249, "c": 6.914, "beta": 116.29}, "sites": [["Zr", "4i", 0.0205, 0, 0.2814], ["Zr", "4i", 0.326, 0, 0.9058], ["O", "4i", 0.1367, 0, 0.6178], ["N", "4i", 0.1586, 0, 0.0424], ["N", "4i", 0.4686, 0, 0.7741]], "relaxed_in": "r²SCAN", "starting_structure": "a calculated one from the Alexandria database"}, "ground_state": {"method": "r²SCAN", "program": "dft", "energy_above_hull_meV_per_atom": 89, "magnetic_order": "none"}, "notes_on_the_results": {"notes": ["The remaining notes are on the crystal's structure and ground state.", "The crystal lies 89 meV per atom above another structure of this formula, one from the Materials Project in space group P1."]}, "run_times": {"this_property": ["r²SCAN single point with band energies, 2 runs (10 atoms, 72 k-points): 7 s (bands at 2 k-points) and 23 s (bands at 113 k-points) on 4 vCPUs (Intel Xeon).", "r²SCAN single point with band energies, 4 runs (10 atoms, 72 k-points): from 6 s (bands at 266 k-points) to 18 s (bands at 292 k-points) on 16 vCPUs (Intel Xeon), summing to 45 s.", "BoltzTraP2, band interpolation and Boltzmann transport (10 atoms, 4 bands, 631 irreducible k-points): 9 s on 4 vCPUs (Intel Xeon).", "Together these used 15 vCPU-minutes."]}}